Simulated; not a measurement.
{"formula": "Na2AgPaCl8", "space_group": "P2/m", "property": "orbital make-up of the electronic states", "method": {"name": "r²SCAN+rVV10, with Löwdin's projections of the states", "program": "our DFT code", "known_error": "In our tests on 61 crystals, our DFT code and VASP agreed within 0.05 eV on a centre and 1 point on a share nine times in ten, but another choice of orbitals often changes a share by 10 to 60% of itself, and typically moves a centre by 0.1 eV, or by 0.3 for an early metal's d and 0.7 for a metal's p."}, "notes": ["Our DFT code projects the states on free atoms' orbitals, made orthogonal by Löwdin's method, and our own script averages over energy, so counts and shares are approximate.", "A shell's centre is the mean energy of the middle 80% of its filled states, over all its element's atoms, and its marks are the means around their 10% and 90% points. Its count includes its share of the bonds, so a formally empty shell has one too.", "Energies are from the valence-band top, and states are counted down to −12 eV, or −17 for Pa 6d and Cl 3p. A shell may have gaps between its marks, so its centre is a mean and needn't be a level. Weight in a distant band can pull a mark far out, and the centre too.", "In reality the 5f states of Pa are much changed by spin–orbit coupling and by correlation, which are left out, so their figures are only a rough guide.", "The shares of the highest filled and the lowest empty state are means over any states that are degenerate with them. Those within 0.3 eV can differ, since a flatter band nearby can outweigh that state.", "The rest of the states lies in shells that aren't named, such as most elements' outer s, or in no orbital, as between the atoms. Most metals' empty p shells aren't projected on, so their neighbours' counts and shares take in part of that weight.", "The d shell of Pa is wide enough to take in part of the neighbours' states, so its weight in the filled states can be too high.", "The remaining notes are on the crystal's structure and ground state.", "Few compounds of Pa have been made, so a missing competing phase is likelier than usual.", "Where empty 5f levels set the gap, that in r²SCAN+rVV10 can be far narrower than a hybrid functional's, and we haven't tested it against measurement.", "With spin–orbit coupling a gap in r²SCAN+rVV10 is usually too narrow, so it needn't be nearer the real one than the gap without."], "structure": {"cell": {"a": 6.055, "b": 8.529, "c": 6.389, "beta": 94.02}, "sites": [["Na", "2i", 0, 0.2229, 0], ["Ag", "1g", 0.5, 0, 0.5], ["Pa", "1h", 0.5, 0.5, 0.5], ["Cl", "2m", 0.2429, 0, 0.193], ["Cl", "2n", 0.2394, 0.5, 0.1638], ["Cl", "4o", 0.2658, 0.288, 0.6563]], "relaxed_in": "r²SCAN+rVV10", "starting_structure": "a calculated one from the Alexandria database"}, "values": {"filled_shells": {"Ag 4d": {"electrons_per_atom": 9.8, "centre_eV": -1.85, "lower_mark_eV": -3.5, "upper_mark_eV": -0.5}, "Pa 6d": {"electrons_per_atom": 2.5, "centre_eV": null, "lower_mark_eV": null, "upper_mark_eV": -3.6}, "Pa 5f": {"electrons_per_atom": 1.6, "centre_eV": -3.19, "lower_mark_eV": -3.7, "upper_mark_eV": -2.1}, "Cl 3p": {"electrons_per_atom": 5.4, "centre_eV": -3.08, "lower_mark_eV": -4.5, "upper_mark_eV": -1.3}}, "shares_within_0.3_eV_of_the_valence_band_top_percent": {"Ag 4d": 49, "Cl 3p": 35, "Pa 5f": 3, "Pa 6d": 1, "the rest": 12}, "shares_within_0.3_eV_of_the_conduction_band_bottom_percent": {"Pa 5f": 94, "Cl 3p": 4, "the rest": 1}, "shares_of_the_highest_filled_state_percent": {"Ag 4d": 45, "Cl 3p": 37, "Pa 5f": 6, "the rest": 11}, "shares_of_the_lowest_empty_state_percent": {"Pa 5f": 100}}, "ground_state": {"method": "r²SCAN+rVV10", "program": "our DFT code", "energy_above_hull_meV_per_atom": 60, "magnetic_order": "none"}, "notes_on_the_results": {"notes": ["Part of Pa 6d lies far down, among the s bands, which pull its lower mark down to −15.8 eV, and can pull its centre too, which comes out at −6.55 eV, so neither is given as a value."]}, "run_times": {"this_property": ["Our DFT code, r²SCAN+rVV10 single point with density of states (12 atoms, 100 k-points, 567-point k-mesh for the density of states): 36 s on 16 vCPUs (Intel Xeon)."]}}